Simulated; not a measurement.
{"formula": "SrLaAgSi3", "space_group": "Fmmm", "property": "optical response and colour of a metal", "method": {"name": "r²SCAN", "program": "dft", "known_error": "In our tests on 21 metals, its reflectance near 633 nm missed the measured one by 4 percentage points in the median, but by 19 to 28 in copper, TiN and AuAl₂, and in an earlier test by 38 in VN."}, "notes": ["The spectrum is that of independent particles, without local fields or spin–orbit coupling. The free electrons' damping isn't calculated, but taken as 0.1 eV. The transitions between bands are smeared by 0.1 eV, and their lifetimes, which would smooth peaks and dips, are left out.", "A reflectance is a flat surface's at normal incidence, and the colour is that of its mirror reflection in daylight. They and ε are means over polarisations. The film is free-standing and has that mean ε, and the sunlight is AM1.5G. The sphere is far smaller than the wavelength, and a value for a range is a mean over photon energy. The dip is the lowest clear local minimum from 390 to 750 nm, and its place is only rough.", "r²SCAN misplaces the f levels of La, so the transitions from or to them are unreliable.", "The lowest plasmon is taken as the first energy at which ε₁ rises through zero with an ε₂ under 2, or under 5 if that zero is sharp. The strongest peak of energy loss can lie far higher. Over 8 eV ε₁ often grazes zero, so the plasmon can be many eV wide, and another zero could have counted. Its energy hasn't been tested against measurement."], "structure": {"cell": {"a": 8.408, "b": 9.014, "c": 14.655}, "sites": [["Sr", "8f", 0.25, 0.25, 0.25], ["La", "8h", 0, 0.2425, 0], ["Ag", "8i", 0, 0, 0.3319], ["Si", "8i", 0, 0, 0.1602], ["Si", "16n", 0.2459, 0, 0.0801]], "relaxed_in": "r²SCAN", "starting_structure": "a calculated one from the Open Quantum Materials Database"}, "values": {"unscreened_plasma_energy_of_free_electrons_eV": 2.82, "least_unscreened_plasma_energy_over_polarisations_eV": 2.06, "polarisation_of_plasmon_and_onset": "along c", "lowest_plasmon_eV": 13.23, "interband_onset_eV": null, "reflectance_percent": {"450 nm": 43, "550 nm": 45, "633 nm": 38, "650 nm": 37}, "permittivity_at_633_nm": {"ε1": 11, "ε2": 11}, "dip_in_reflectance": {"wavelength_nm": 660, "reflectance_percent": 37}, "interband_ε2": {"0.5 eV": 22, "0.75 eV": 20, "1 eV": 14, "1.25 eV": 14, "1.5 eV": 13, "2 eV": 12, "3 eV": 15, "5 eV": 8.0}, "colour_CIELAB": {"L*": 72, "a*": -6, "b*": -1, "C*": 6}, "sunlight_absorbed_by_an_opaque_piece_percent": 56, "daylight_through_a_10_nm_film_percent": 27, "width_of_hyperbolic_range_eV": 0.0, "absorption_of_a_small_sphere_in_water_um2_per_um3": {"400 to 700 nm": 12, "700 to 1350 nm": 7.0}, "mean_interband_ε2_from_800_to_2500_nm": 16}, "ground_state": {"method": "r²SCAN", "program": "dft", "energy_above_hull_meV_per_atom": 1, "magnetic_order": "none"}, "notes_on_the_results": {"notes": ["The free electrons' plasma energy is 2.82 eV (3.0 along a, 2.1 along b and 3.2 along c). The plasmon is given for light polarised along c, where the crystal conducts best. That polarisation's ε₁ first rises through zero at 0.86 eV, but with an ε₂ of 13 that is too damped to count as a plasmon. The lowest zero that is sharp, or has little loss, is the plasmon at 13.23 eV.", "Up to 8 eV, the mean ε₂ of the transitions between bands has a local peak of 18 at 2.3 eV. For light polarised along c, the ε₂ of the transitions between bands is already over 1 at 0.3 eV, the lowest energy that is looked at, so no onset is given. A clear window, in which it stays under 1 just above the plasmon, is looked for only where the plasmon lies under 5 eV.", "At 633 nm, by axis, ε is 16 + 17i along a, 4.7 + 5.6i along b and 12 + 12i along c. Depending on the polarisation, it reflects 47% along a, 26% along b and 40% along c, a contrast of 21 points.", "Between 0.5 and 5 eV, a small sphere of it in water absorbs with its most prominent peak at 1.72 eV, where its cross-section for each volume is 10 μm² per μm³ and ε is 1.4 + 8.4i for the polarisation that absorbs most. By 5 eV that cross-section has risen further, to 59. The sphere's plasmon needs ε₁ near −3.5 and a small ε₂.", "From 4.85 eV to 5.87 eV, ε₁ is negative for one polarisation and positive for another, and that is the widest of several such stretches. But to count as hyperbolic it has to be larger in size than ε₂ in both, and no such range is 0.05 eV wide. Within that stretch it comes nearest at 5.20 eV, where ε is −2.7 + 8.5i along a, 1.0 + 6.5i along b and −2.1 + 9.0i along c."]}, "run_times": {"this_property": ["r²SCAN single point with independent-particle optics (12 atoms, 200 k-points, 100-point k-mesh for the optics, 165 bands, k·p interpolation between the k-points): 2.1 min on 4 vCPUs (AMD EPYC)."]}}